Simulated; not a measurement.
{"formula": "K3TiO3(NH2)", "space_group": "P-1", "property": "Bader charges", "method": {"name": "r²SCAN, with Bader's analysis of the density", "program": "our DFT code", "known_error": "In our tests on over 100 crystals, our DFT code's and VASP's mean charges of an element differed by 0.01 e in the median, and by about 0.3 e at most, in perchlorates, where our DFT code's match a calculation with all the electrons."}, "notes": ["A Bader charge is not an oxidation state: in a salt it's usually smaller, and in an alloy it also counts how the atoms share the space.", "Our own script averages the atoms' charges, and gives any maximum of the density on a bond between two like atoms of a non-metal or metalloid to those atoms.", "The remaining notes are on the crystal's structure and ground state.", "The gap in r²SCAN is typically 20 to 30% too narrow, by our tests."], "structure": {"cell": {"a": 6.425, "b": 6.716, "c": 7.325, "alpha": 95.81, "beta": 101.74, "gamma": 91.95}, "sites": [["K", "2i", 0.165, 0.1936, 0.4871], ["K", "2i", 0.225, 0.5214, 0.8697], ["K", "2i", 0.2613, 0.0878, 0.0303], ["Ti", "2i", 0.2833, 0.6998, 0.306], ["O", "2i", 0.0641, 0.8536, 0.244], ["O", "2i", 0.2004, 0.4414, 0.2345], ["O", "2i", 0.5083, 0.2298, 0.8099], ["N", "2i", 0.3694, 0.75, 0.5928], ["H", "2i", 0.4033, 0.8955, 0.6504], ["H", "2i", 0.4962, 0.673, 0.6523]], "relaxed_in": "r²SCAN", "starting_structure": "a calculated one from the Open Quantum Materials Database"}, "values": {"mean_charges_e": {"K": 0.84, "Ti": 2.13, "O": -1.31, "N": -1.42, "H": 0.36}, "mean_basin_volumes_Å3": {"K": 20.0, "Ti": 8.6, "O": 18.9, "N": 20.7, "H": 3.7}}, "ground_state": {"method": "r²SCAN", "program": "our DFT code", "energy_above_hull_meV_per_atom": 20, "magnetic_order": "none"}, "run_times": {"this_property": ["Our DFT code, r²SCAN single point with Bader charges (20 atoms, 144 k-points): 25 s on 16 vCPUs (Intel Xeon)."]}}